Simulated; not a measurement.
{"formula": "CuFeRh4Se8", "space_group": "F-43m", "property": "magnetocrystalline anisotropy and orbital moments", "method": {"name": "r²SCAN with spin–orbit coupling, in the projected form, by second variation", "program": "dft", "known_error": "On insulators with first-row d³ or high-spin d⁵ ions in our tests, it missed the measured anisotropy by up to 0.35 meV per magnetic atom. On eight of those in the DFT code, second variation missed by up to 0.13 meV, which was half of that crystal's measured value, and gave the wrong sign for one with a tiny anisotropy. r²SCAN has no unique form for spins that can tilt. On 60 random magnets with small cells, in the DFT code but with older PAW data and coarser k-meshes, the spin–orbit part in its multicollinear form, which we trust less, differed from the projected form's by a median of 21%, and had the other sign for 6. In the projected form, second variation came within 10% of self-consistent runs for 56 of the 58 of those that had both."}, "notes": ["In the calculated order, spins are opposed in half of the Fe–Fe pairs at 7.32 Å and in all at 10.35 Å. The real crystal's pattern can be another.", "The anisotropy is for 0 K, and includes the dipolar energy. We haven't tested the orbital moments against measurements.", "An element's sites are numbered as they come in the structure.", "The remaining notes are on the crystal's structure and ground state.", "r²SCAN's large moments can open a gap in a chalcogenide or pnictide of Fe, Co or Ni that is really a metal, as FeSe is, though a real gap may also be over twice as wide.", "r²SCAN can choose the wrong magnetic order, or give one to a crystal that really has none."], "values": {"anisotropy_constant_MJ_per_m3": -0.06, "anisotropy_energy_meV_per_magnetic_atom": -0.1, "easy_plane_at_right_angles_to": "[1 −1 1]", "direction_is_clear_of_the_known_error": false, "orbital_moments_μB": {"spins along [1 −1 1]": {"Fe": 0.094, "Rh": 0.0, "Se1": 0.002}, "spins along [110]": {"Fe": 0.101, "Rh": 0.003, "Se1": 0.003}}}, "structure": {"cell": {"a": 10.351}, "sites": [["Cu", "4a", 0, 0, 0], ["Fe", "4c", 0.25, 0.25, 0.25], ["Rh", "16e", 0.6264, 0.6264, 0.6264], ["Se", "16e", 0.3837, 0.3837, 0.3837], ["Se", "16e", 0.8646, 0.8646, 0.8646]], "relaxed_in": "r²SCAN", "starting_structure": "a calculated one from the Materials Project"}, "ground_state": {"method": "r²SCAN", "program": "dft", "energy_above_hull_meV_per_atom": 0, "magnetic_order": "antiferromagnetic"}, "notes_on_the_results": {"notes": ["Spin–orbit coupling is added to the collinear state by second variation. In r²SCAN the spin moments within atomic spheres are Fe ±3.36; Se1 ±0.04; Se2 ±0.06 and ±0.02 μB. Without spin–orbit coupling, and on a rough k-mesh, the gap is about 0.5 eV.", "The spins come out lying in the plane at right angles to [1 −1 1]. Along [1 −1 1] they cost 0.104 meV per magnetic atom more, so K = −0.060 MJ/m³, to within about 0.002 from the k-points and their smearing. In our tests on insulators semilocal functionals have missed by as much as this K, so which direction is easiest is in some doubt. The order has less symmetry than the crystal, and this is for the domain whose spins are reversed by the shortest step along [101] and kept by that along [011].", "In meV per magnetic atom, the energy along [110] less that along [1 −1 1] is made of −0.089 from spin–orbit coupling in second variation and −0.015 from the dipolar fields between the atoms (without a sample's shape). Half the change in each element's spin–orbit energy is Cu +0.010, Fe −0.098, Rh −0.030, Se +0.005. That splits what two elements cause together equally between them, and would add up to the first part if second order were exact.", "Orbital moments are means over a site's atoms, projected on orthogonalised (Löwdin) atomic orbitals, in second variation, and positive where parallel to the atom's spin.", "The dipolar part is summed over the spin density of the run without spin–orbit coupling. It leaves out each atom's field on itself, taking an atom to be all the points that lie nearest to it.", "In its projected form, r²SCAN sees the spin density only along the direction that is being tested, so a tilt of the spins away from that direction has no exchange field.", "The finest k-mesh has 256 points, with a smearing of 0.05 eV. The directions are compared by their free energies at that smearing. The PAW data and the cutoff, of 561 eV, are the defaults of the DFT code."]}, "run_times": {"this_property": ["r²SCAN single point (28 atoms, 32 k-points, spin-polarised): 35 s on 8 vCPUs (Intel Xeon).", "NumPy and SciPy, dipolar sum over the spin density: 25 s on 8 vCPUs (Intel Xeon).", "r²SCAN single point with force-theorem magnetic anisotropy, continued from the converged state, 2 runs (28 atoms, 32 k-points, spin-polarised): 2.0 min and 7.3 min (256-point k-mesh for the non-self-consistent bands) on 8 vCPUs (Intel Xeon).", "Together these used 82 vCPU-minutes."]}}